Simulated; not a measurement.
{"formula": "Sc2NiGe2", "space_group": "C2/m", "property": "relaxed structure and formation energy", "method": {"name": "r²SCAN", "program": "dft", "known_error": "On alloys and other crystals with few anions or none in our tests, it missed measured formation enthalpies by 0.05 eV per atom and volumes by 1.5% on average. Its competing phases and elements may have used any of our builds. Put on one zero, their energies agreed within 0.13 meV per atom in nine of ten, but about one magnetic run in fifty ended in another state."}, "notes": ["A learned potential took the relaxation's first steps, and DFT finished it. No distortion of lower symmetry was looked for, except any that an order of spins or orbitals brings, so the crystal may be unstable against one.", "The hull is built from a list of measured and predicted phases of these elements, in the same method. Most of those were relaxed by a learned potential and then loosely by DFT, which in a few left the potential's cell as it was.", "In our tests the cohesive energies of 22 transition metals missed by 0.4 eV per atom on average, and a compound carries its elements' errors in proportion.", "The states at the Fermi level are averaged over about 0.1 eV.", "A label such as Sc1 counts that element's sites, in the structure's order.", "The formation energy is relative to hcp Sc (ferromagnetic in r²SCAN, unlike the real metal; the moments lower that metal by about 40 meV per Sc atom), ferromagnetic fcc Ni and diamond Ge.", "Our list of phases has no other structure of this formula, so none was compared.", "r²SCAN can give a metal moments that are too large, or that the real one lacks, and can choose the wrong order."], "values": {"formation_energy_eV_per_atom": -0.854, "energy_above_hull_meV_per_atom": 13, "cohesive_energy_eV_per_atom": 4.95, "band_gap_eV": 0.0, "states_at_fermi_level_per_eV_per_atom": 0.49, "unenhanced_sommerfeld_coefficient_mJ_per_K2_per_mol_of_atoms": 1.16, "density_g_per_cm3": 5.75, "volume_Å3_per_atom": 16.96, "magnetic_order": "ferromagnetic", "kind_of_order_is_decided_in_this_method": true, "net_moment_μB_per_formula_unit": 0.59, "dimensions_of_bonding": 3, "is_polar": false, "nearest_neighbours_Å": {"Ni–Ge": 2.32, "Sc–Ge": 2.76}, "neighbours": {"Sc1": "7 Ge at 2.76 to 3.07 Å, 4 Ni (2 at 2.88, 1 at 2.89 and 1 at 2.99 Å) and 5 Sc at 3.33 to 3.70 Å", "Sc2": "6 Ge at 2.80 to 2.92 Å, 2 Ni at 3.00 Å and 7 Sc at 3.22 to 3.70 Å", "Ni": "4 Ge (2 at 2.32, 1 at 2.40 and 1 at 2.49 Å) and 6 Sc at 2.88 to 3.00 Å", "Ge1": "3 Ni (2 at 2.32 and 1 at 2.49 Å), 1 Ge at 2.60 Å and 6 Sc at 2.80 to 3.07 Å", "Ge2": "1 Ni at 2.40 Å, 1 Ge at 2.57 Å and 7 Sc at 2.76 to 2.92 Å"}, "shortest_distances_of_other_pairs_Å": {"Ni–Ni": 3.33}, "lowest_mixture_of_other_formulas": [{"formula": "ScNiGe", "space_group": "Pnma", "share_of_atoms": 0.6, "formation_energy_eV_per_atom": -0.849, "structure_is_from": "the Materials Project"}, {"formula": "ScGe", "space_group": "Cmcm", "share_of_atoms": 0.4, "formation_energy_eV_per_atom": -0.895, "structure_is_from": "the Materials Project"}], "energy_above_that_mixture_meV_per_atom": 13}, "structure": {"cell": {"a": 9.852, "b": 4.044, "c": 9.604, "beta": 117.56}, "sites": [["Sc", "4i", 0.0058, 0, 0.3296], ["Sc", "4i", 0.1836, 0, 0.1048], ["Ni", "4i", 0.2771, 0, 0.6483], ["Ge", "4i", 0.3514, 0, 0.4328], ["Ge", "4i", 0.4786, 0, 0.1222]], "relaxed_in": "r²SCAN", "before_relaxation": {"source": "a calculated one from the Open Quantum Materials Database", "space_group": "C2/m", "cell": {"a": 9.935, "b": 4.066, "c": 9.623, "beta": 117.83}, "sites": [["Sc", "4i", 0.0049, 0, 0.3299], ["Sc", "4i", 0.1813, 0, 0.1032], ["Ni", "4i", 0.28, 0, 0.6426], ["Ge", "4i", 0.3525, 0, 0.4272], ["Ge", "4i", 0.4749, 0, 0.1222]]}}, "notes_on_the_results": {"notes": ["The relaxed crystal is itself among the listed phases, one from OQMD."]}, "run_times": {"relaxation_and_ground_state": ["The learned potential PET-OMat, first guess at the structure, which DFT may not use (10 atoms): 11 s on 4 vCPUs (AMD EPYC).", "r²SCAN single point, 2 runs (10 atoms): 13 s (288 k-points, light settings) and 15 s (64 k-points, spin-polarised) on 4 vCPUs (AMD EPYC).", "r²SCAN single point, 18 runs (spin-polarised): from 10 s (10 atoms, 288 k-points, light settings) to 1.7 min (20 atoms, 144 k-points, light settings) on 16 vCPUs (AMD EPYC), summing to 11 min.", "r²SCAN relaxation (10 atoms, 240 k-points, spin-polarised, 6 steps): 21 s on 16 vCPUs (AMD EPYC).", "r²SCAN single point with band energies (10 atoms, 784 k-points, bands at 346 k-points, spin-polarised): 45 s on 16 vCPUs (AMD EPYC).", "Together these used 3.4 vCPU-hours."]}}